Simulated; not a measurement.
{"formula": "Ba2Sn3Bi4", "space_group": "P-1", "property": "electric field gradients and quadrupole couplings", "method": {"name": "r²SCAN+rVV10", "program": "dft", "known_error": "In our tests on 74 crystals, 83 quadrupole couplings of various elements lay typically 10% from the measured ones, and within 25% four times in five, though small ones can be far off."}, "notes": ["The gradients are for atoms at rest. Vzz is the tensor's principal value of largest size. A coupling is the size of eQVzz/h, for the isotope's tabulated quadrupole moment Q (Stone, IAEA, INDC(NDS)-0833, 2021, and for Bi arXiv:2503.19488). A site's number counts its element's sites in the structure's order. The gradients are calculated with harder PAW data than usual, which can change the gradients at elements other than Bi by about a tenth.", "Spin–orbit coupling is left out, which can move the gradients at and beside Sn and Bi. In our tests it moved some heavy elements' by next to nothing, and Bi's in Bi₂Se₃ by over half.", "The remaining notes are on the crystal's structure and ground state.", "The crystal's structure is within 0.1 Å of space group C2/m."], "caution": "Some of these results are doubtful; see the notes after them.", "values": {"sites": {"Ba": {"Vzz_1e21_V_per_m2": -2.11, "asymmetry": 0.17, "isotope": "137Ba", "quadrupole_coupling_size_MHz": 12.1, "highest_NQR_line_MHz": 6.06}, "Sn1": {"Vzz_1e21_V_per_m2": -3.55, "asymmetry": 0.97}, "Sn2": {"Vzz_1e21_V_per_m2": -14.0, "asymmetry": 0.11}, "Bi1": {"Vzz_1e21_V_per_m2": -55.3, "asymmetry": 0.58, "Vzz_axis": "at 69° to its shortest bond (to Sn)", "isotope": "209Bi", "quadrupole_coupling_size_MHz": 565, "highest_NQR_line_MHz": 91.6}, "Bi2": {"Vzz_1e21_V_per_m2": -88.6, "asymmetry": 0.05, "Vzz_axis": "at 88° to its shortest bond (to Sn)", "isotope": "209Bi", "quadrupole_coupling_size_MHz": 904, "highest_NQR_line_MHz": 151}}}, "structure": {"cell": {"a": 4.563, "b": 6.901, "c": 10.874, "alpha": 99.62, "beta": 89.68, "gamma": 70.73}, "sites": [["Ba", "2i", 0.2461, 0.5123, 0.7165], ["Sn", "1a", 0, 0, 0], ["Sn", "2i", 0.4248, 0.1432, 0.4135], ["Bi", "2i", -0.0397, 1.0824, 0.7273], ["Bi", "2i", 0.3362, 0.3269, 0.0168]], "relaxed_in": "r²SCAN+rVV10", "starting_structure": "a calculated one from the Alexandria database"}, "ground_state": {"method": "r²SCAN+rVV10", "program": "dft", "energy_above_hull_meV_per_atom": 60, "magnetic_order": "none"}, "notes_on_the_results": {"notes": ["By Löwdin's projections, Bi1's p orbital along the axis of Vzz holds 1.27 electrons, and the two across it 1.00 each on average; Bi2's p orbital along the axis of Vzz holds 1.38 electrons, and the two across it 0.97 each on average. These counts move charge from anions to cations, so they compare only between sites with like neighbours, and to about 0.03 electron. In our tests such counts followed large changes of a gradient, but not always those of about 10%.", "At Ba, Sn1 and Sn2, a coarser mesh of k-points may change the gradient by up to a quarter, or by 0.04 × 10²¹ V/m² where it is small.", "Where the asymmetry is near 1, Vzz's sign and axis say little.", "The remaining notes are on the crystal's structure and ground state.", "The crystal's relaxation moved far from the starting structure."]}, "run_times": {"this_property": ["r²SCAN+rVV10 single point with electric field gradients, 2 runs (9 atoms, 800 eV cutoff): 2.8 min (630 k-points) and 12 min (1,296 k-points) on 16 vCPUs (AMD EPYC).", "r²SCAN+rVV10 single point (9 atoms, 330 k-points): 28 s on 16 vCPUs (AMD EPYC).", "Together these used 4.1 vCPU-hours."]}}